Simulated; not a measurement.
{"formula": "BaSi2", "space_group": "Pnma", "property": "point defect", "of": {"defect": "interstitial H"}, "method": {"name": "HSE06 supercell at one k-point, with the atoms held where r²SCAN left them after a search in PBEsol, and corrected for its size", "program": "VASP 6.6.1, with our DFT code for the band gap and the permittivities, and pydefect 0.10.1 for the correction", "known_error": "Hydrogen's levels were 0.09 eV from measured ones on average in eight semiconductors."}, "notes": ["Charges from +1 to −1 were calculated, in a supercell of 48 atoms whose images lie 11.3 Å apart. There, at one mean-value k-point, away from Γ, VASP relaxed twelve defect structures with PBEsol, and then, with r²SCAN, the best at each charge that the defect held. A relaxation stops, often at its first step in the second functional, once it is predicted to gain under 4 meV more in the first or 8 meV in the second, and that gain is counted. One that runs out of steps may have up to 50 meV left. The size correction (after Kumagai and Oba) uses a static permittivity of 16.7 to 17.9 by axis.", "Only its likeliest places were calculated, so a lower one may have been missed. Only the nearest neighbours are listed, so longer bonds may be left out."], "caution": "Some of these results are doubtful; see the notes after them.", "values": {"host_band_gap_eV": 1.28, "stable_charges": null, "transition_levels": [{"charges": "+1/-1", "above_valence_band_eV": null, "below_conduction_band_eV": null}]}, "structure": {"cell": {"a": 9.019, "b": 6.762, "c": 11.604}, "sites": [["Ba", "4c", 0.0142, 0.25, 0.1922], ["Ba", "4c", 0.3418, 0.25, 0.9047], ["Si", "4c", 0.1981, 0.25, 0.4668], ["Si", "4c", 0.4141, 0.25, 0.5897], ["Si", "8d", 0.1948, 0.0733, 0.6446]], "relaxed_in": "r²SCAN", "starting_structure": "a measured one from the Crystallography Open Database"}, "ground_state": {"method": "r²SCAN", "program": "our DFT code", "energy_above_hull_meV_per_atom": 0, "magnetic_order": "none"}, "notes_on_the_results": {"notes": ["VASP then ran HSE06 on two of the defect's structures and on the perfect cell, with the atoms held. Those are the states that were stable in r²SCAN or might become so, and the hybrid hasn't tested any other charge. The valence-band top is the perfect cell's highest level, moved by r²SCAN's step from its k-point to the true top, and the gap of 1.3 eV is HSE06's by our DFT code.", "As the Fermi level rises through the gap, the defect's charge seems to go from +1 to −1. (+1/−1) isn't settled: at a charge of 0, the search for a trapped electron found only one that is spread over many atoms, whose depth this method can't give. Whatever that state's energy, the charges +1 and −1 cross 0.82 eV above the valence-band top and 0.46 eV below the conduction-band bottom, so the donor level is at least that deep. The charge of −1 may not be stable at all, since the state at a charge of 0 may lie lower.", "Counting from the valence-band top, the study from r²SCAN's energies, in the same gap, has (+1/−1) unsettled at 0.81 eV.", "At a charge of +1, it has 2 Si at 1.67 to 1.72 Å. At a charge of −1, it has 1 Si at 1.67 Å.", "The remaining notes are on the crystal's structure and ground state.", "The crystal's relaxation moved far from the starting structure.", "At its size, the gap in r²SCAN is typically 20 to 40% too narrow, by our tests, and can be under half the real one."]}, "run_times": {"this_property": ["Our DFT code, r²SCAN single point (24 atoms, 18 k-points): 18 s on 4 vCPUs (AMD EPYC).", "Our DFT code, HSE06 single point with band energies (24 atoms, 18 k-points, bands at 2 k-points): 2.4 min on 32 vCPUs (AMD EPYC).", "Our DFT code, r²SCAN single point with band energies (24 atoms, 32 k-points, bands at 4 k-points): 31 s on 4 vCPUs (AMD EPYC).", "Our DFT code, r²SCAN DFPT Γ-point phonons, permittivity and Born charges with their ground state (24 atoms, 36 k-points, further k-points of its own for the field's response): 2.4 min on 16 vCPUs (AMD EPYC).", "pydefect, finite-size charge corrections, 14 runs: 2 to 3 s each on 4 vCPUs (AMD EPYC), summing to 32 s.", "Its runs, timed or not, include those on the perfect crystal, and the semilocal search for the defect's structures."]}}